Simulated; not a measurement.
{"formula": "Ca3ZnO4", "space_group": "P4/mmm", "property": "Seebeck coefficient against doping and temperature", "of": {"carriers": "electrons"}, "method": {"name": "Boltzmann equation at a constant relaxation time, on r²SCAN's bands with spin–orbit coupling", "program": "The DFT code and BoltzTraP2 26.3.1", "known_error": "In our only tests with gaps over 1 eV in r²SCAN, on three oxides and TiCoSb, whose gaps reach 2.2 eV, it fell short of all 14 measured coefficients, typically by a third. Our checks add no k-points between the lines that a note describes, so a value can occasionally be off by several times what they show, above all where many bands cross near an edge, as in a supercell."}, "notes": ["Each mass is that of one parabolic band with as many electrons and the same conductivity or Seebeck coefficient.", "The values without an axis are for grains of all orientations side by side.", "While one sign of carrier conducts, the coefficient depends on how the relaxation time changes with energy, and not on its length. The second set of values has scattering in proportion to the density of states, which in doped crystals missed measurements by more, nearly always falling short, and sometimes had the wrong sign.", "The highest power factor is sought among the dopings of 10¹⁷ to 10²¹ per cm³ that give the coefficient the carriers' own sign, and leave the Fermi level within 0.5 eV of the gap.", "Doping only moves the Fermi level in the static crystal's bands, which is crude at 10²¹ per cm³. Phonon drag and polarons are left out, and whether the crystal can be so doped or so heated isn't calculated.", "The remaining notes are on the crystal's structure and ground state.", "The gap in r²SCAN is typically 20 to 30% too narrow, by our tests."], "caution": "Some of these results are doubtful; see the notes after them.", "structure": {"cell": {"a": 3.335, "c": 9.232}, "sites": [["Ca", "1a", 0, 0, 0], ["Ca", "2h", 0.5, 0.5, 0.263], ["Zn", "1b", 0, 0, 0.5], ["O", "1c", 0.5, 0.5, 0], ["O", "1d", 0.5, 0.5, 0.5], ["O", "2g", 0, 0, 0.2666]], "relaxed_in": "r²SCAN", "starting_structure": "a calculated one from the Alexandria database"}, "values": {"net_doping_per_cm3": [1e+18, 1e+19, 1e+20, 1e+21], "seebeck_coefficient_microvolt_per_K": {"300 K": [-380, -192, -59, null], "600 K": [-471, -277, -110, null], "900 K": [-526, -330, -150, null]}, "seebeck_coefficient_with_scattering_by_density_of_states_microvolt_per_K": {"300 K": [-334, -150, -34, null], "600 K": [-421, -228, -69, null], "900 K": [-471, -276, -100, null]}, "seebeck_coefficient_by_axis_microvolt_per_K": {"a": {"300 K": [-382, -194, -61, null], "600 K": [-475, -280, -114, null], "900 K": [-532, -336, -158, null]}, "c": {"300 K": [-378, -189, -55, null], "600 K": [-465, -270, -100, null], "900 K": [-513, -316, -132, null]}}, "conductivity_over_relaxation_time_1e18_per_ohm_m_s": {"300 K": [0.066, 0.65, 6.0, null], "600 K": [0.063, 0.62, 5.8, null], "900 K": [0.059, 0.59, 5.6, null]}, "conductivity_over_relaxation_time_by_axis_1e18_per_ohm_m_s": {"a": {"300 K": [0.063, 0.63, 6.0, null], "600 K": [0.061, 0.61, 5.9, null], "900 K": [0.059, 0.59, 5.7, null]}, "c": {"300 K": [0.071, 0.7, 6.0, null], "600 K": [0.065, 0.64, 5.7, null], "900 K": [0.059, 0.58, 5.2, null]}}, "fermi_level_above_the_conduction_band_bottom_eV": {"300 K": [-0.05, 0.02, 0.18, null], "600 K": [-0.15, -0.03, 0.16, null], "900 K": [-0.28, -0.1, 0.14, null]}, "conductivity_mass_in_electron_masses": {"300 K": [0.43, 0.43, 0.47, null], "600 K": [0.45, 0.45, 0.49, null], "900 K": [0.47, 0.48, 0.51, null]}, "seebeck_mass_in_electron_masses": {"300 K": [0.41, 0.42, 0.43, null], "600 K": [0.42, 0.42, 0.43, null], "900 K": [0.43, 0.43, 0.44, null]}, "highest_power_factor_over_relaxation_time_1e10_W_per_m_K2_s": {"300 K": 2.6, "600 K": 7.1, "900 K": 13}, "doping_at_that_power_factor_per_cm3": {"300 K": 2e+19, "600 K": 7e+19, "900 K": 1e+20}, "seebeck_coefficient_at_that_power_factor_microvolt_per_K": {"300 K": -132, "600 K": -135, "900 K": -140}, "gap_of_these_bands_eV": 3.0}, "ground_state": {"method": "r²SCAN", "program": "dft", "energy_above_hull_meV_per_atom": 84, "magnetic_order": "none"}, "notes_on_the_results": {"notes": ["The bands have a gap of 3.00 eV, against a gap of 3.00 eV without spin–orbit coupling.", "Within 0.3 eV of their bottom, the conduction bands have minima at Γ (one valley).", "The sums count the calculated bands' states within 1.2 eV of the band edges, with BoltzTraP2's limit on the Fermi function's argument (fd._FD_XMAX) set to 60. For the second set, our script finds the mean squared velocity at each energy in bins of 0.005 meV, on up to eight randomly shifted k-meshes.", "BoltzTraP2 interpolated the bands from 605 k-points that symmetry leaves distinct, and misses further points near the edges by about 1 meV. The crystal's lattice planes lie up to 9.2 Å apart, so each k-point near a band edge was put on a line of 12 across the zone, at right angles to those planes. As a check, the sums were repeated with lines of half as many, and with a Fourier series that is smoother from one line to the next, each time with other random shifts. That changes the given tables of Seebeck coefficients and conductivities by 1% or less, with a coefficient's size taken as at least 86 μV/K and at most 500.", "A null Seebeck coefficient at one doping is where the Fermi level would lie over 0.5 eV beyond the gap, which wasn't calculated."]}, "run_times": {"this_property": ["r²SCAN+SOC single point with band energies, 3 runs (8 atoms, 100 k-points): from 8 s (bands at 50 k-points) to 14 s (bands at 163 k-points) on 16 vCPUs, summing to 32 s.", "r²SCAN+SOC single point with band energies, 2 runs (8 atoms, 100 k-points, bands at 181 k-points): 60 s to 2.3 min each on 4 vCPUs (Intel Xeon).", "BoltzTraP2, band interpolation and Boltzmann transport, 3 runs (8 atoms, 10 bands): from 24 s (385 irreducible k-points) to 25 s (605 irreducible k-points) on 4 vCPUs (AMD EPYC), summing to 73 s.", "BoltzTraP2, band interpolation and search for valleys (8 atoms, 10 bands, 249 irreducible k-points): 3 s on 4 vCPUs (Intel Xeon).", "Together these used 27 vCPU-minutes."]}}